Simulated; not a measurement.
{"formula": "Ca3(AsO4)2", "space_group": "C2/m", "property": "band gap under pressure", "method": {"name": "r²SCAN, from cells of slightly less and more volume with the shape and atoms relaxed, at 0 K", "program": "dft", "known_error": "In our tests of r²SCAN on nine mostly stiff crystals without moments, the gap's dE/d ln V was on average 1.0 eV from the measured one and its dE/dP 7 meV per GPa, though a soft crystal's error per GPa can be many times that."}, "notes": ["The remaining notes are on the crystal's structure and ground state.", "The gap in r²SCAN is typically 20 to 30% too narrow, by our tests."], "caution": "Some of these results are doubtful; see the notes after them.", "values": {"gap_slope_with_pressure_meV_per_GPa": 44.0, "gap_slope_with_log_volume_eV": -4.4, "least_direct_gap_slope_with_log_volume_eV": -4.27, "hydrostatic_bulk_modulus_GPa": 99.9}, "structure": {"cell": {"a": 9.881, "b": 6.742, "c": 5.748, "beta": 113.12}, "sites": [["Ca", "2a", 0, 0, 0], ["Ca", "4h", 0, 0.2731, 0.5], ["As", "4i", 0.3154, 0, 0.8696], ["O", "4i", 0.1254, 0, 0.7336], ["O", "4i", 0.3602, 0, 0.1852], ["O", "8j", 0.1302, 0.292, 0.2328]], "relaxed_in": "r²SCAN", "starting_structure": "a calculated one from the Alexandria database"}, "ground_state": {"method": "r²SCAN", "program": "dft", "energy_above_hull_meV_per_atom": 54, "band_gap_eV": 4.27, "magnetic_order": "none"}, "notes_on_the_results": {"notes": ["With 2% less and more volume (steps of 0.02 in ln V), and the shape and atoms relaxed, the pressure changes by +2.09 and −1.90 GPa, which is a bulk modulus of 99.9 GPa. Each 1% of volume changes a by 0.34%, b by 0.38% and c by 0.27%, and the angles too.", "The r²SCAN gap changes by +87 meV when squeezed and by −88 meV when stretched, so dE/d ln V is −4.40 eV and dE/dP is 44.0 meV per GPa.", "The least direct gap changes by +84 meV when squeezed and by −86 meV when stretched, so its dE/d ln V is −4.27 eV and its dE/dP is 42.8 meV per GPa.", "A small strain leads to a lower energy, so the structure may be unstable, and these results are for it with its symmetry kept.", "The remaining notes are on the crystal's structure and ground state.", "The crystal lies 54 meV per atom above another structure of this formula, one from the Materials Project in space group R3."]}, "run_times": {"this_property": ["r²SCAN relaxation in a fixed cell, 7 runs (13 atoms, 252 k-points): from 5 s (2 steps) to 24 s (5 steps) on 16 vCPUs, summing to 98 s.", "r²SCAN single point with band energies, 3 runs (13 atoms): from 27 s (48 k-points, bands at 70 k-points) to 29 s (60 k-points, bands at 74 k-points) on 4 vCPUs (Intel Xeon), summing to 84 s.", "Together these used 32 vCPU-minutes."]}}